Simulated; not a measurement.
{"formula": "Pr3Au3Sb4", "space_group": "I-43d", "property": "band gap", "method": {"name": "HSE06, without phonons or spin–orbit coupling, but for the values that name the coupling", "program": "our DFT code", "known_error": "In our tests on six semiconductors with 4f electrons in the core, HSE06's gap was narrower than the measured one, mostly an edge of absorption, by 0.35 eV on average and by up to 0.6."}, "notes": ["HSE06's band edges were sought on its k-mesh, at points where the ground state's bands lie at or near their edges, and where its own levels pointed to a narrower gap. So a place that symmetry doesn't fix is usually taken from those bands, and is only rough.", "Real 4f levels can lie within the gap, and absorb light below it.", "Coordinates of k are in the reciprocal axes of the conventional cell.", "The remaining notes are on the crystal's structure and ground state.", "Pr is calculated as trivalent, with its 4f electrons held in the core, so their moment and levels are left out. Its PAW file is pslibrary's, regenerated with an added f projector that was set by agreement with VASP.", "The ground state's values with spin–orbit coupling are our DFT code's without it, plus the changes that VASP finds in r²SCAN, since our DFT code can't add it with our PAW files that hold 4f electrons in the core."], "caution": "The crystal's structure or ground state is in some doubt; see the notes after the results.", "values": {"band_gap_eV": 0.86, "gap_type": "indirect", "valence_top_at": "near k = (0.34, 0, 0)", "conduction_bottom_at": "Γ", "least_direct_gap_eV": 1.03, "least_direct_gap_at": "Γ", "band_gap_with_spin_orbit_eV": 0.72, "least_direct_gap_with_spin_orbit_eV": 0.91}, "structure": {"cell": {"a": 10.079}, "sites": [["Pr", "12a", 0.375, 0, 0.25], ["Au", "12b", 0.875, 0, 0.25], ["Sb", "16c", 0.0852, 0.0852, 0.0852]], "relaxed_in": "r²SCAN+rVV10", "starting_structure": "a calculated one from the Materials Project"}, "ground_state": {"method": "r²SCAN+rVV10", "program": "our DFT code", "energy_above_hull_meV_per_atom": 0, "band_gap_eV": 0.69, "band_gap_with_spin_orbit_eV": 0.55, "magnetic_order_without_4f_moments": "none"}, "notes_on_the_results": {"notes": ["At their nearest, the two edges' k-points lie 0.21 Å⁻¹ apart.", "The gap with spin–orbit coupling is HSE06's, less the 0.14 eV that the coupling takes from the gap in VASP's r²SCAN on this structure. That is only an estimate, and may be too wide, since VASP's band edges weren't searched for. The least direct gap with it is estimated in the same way. The coupling can't be added in our DFT code, since our PAW files with 4f electrons in the core are only scalar-relativistic.", "The remaining notes are on the crystal's structure and ground state.", "The ground state's band edges weren't searched for again with spin–orbit coupling, so its gap with that may be too wide."]}, "run_times": {"this_property": ["Our DFT code, HSE06 single point with band energies (20 atoms, 3×3×3 k-mesh, bands at 3 k-points): 4.0 min on 16 vCPUs (AMD EPYC)."]}}